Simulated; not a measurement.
{"formula": "Au2Bi2Sb", "space_group": "R-3m", "property": "relaxed structure and formation energy", "method": {"name": "r²SCAN+rVV10", "program": "dft"}, "notes": ["A learned potential took the relaxation's first steps, and DFT finished it. No distortion of lower symmetry was looked for, except any that an order of spins or orbitals brings, so the crystal may be unstable against one.", "The hull is built from a list of measured and predicted phases of these elements, in the same method. Most of those were relaxed by a learned potential and then loosely by DFT, which in a few left the potential's cell as it was.", "In our tests the cohesive energies of 22 transition metals missed by 0.4 eV per atom on average, and a compound carries its elements' errors in proportion.", "Without spin–orbit coupling, which lowers free atoms of Tl, Pb, Bi and Po, the cohesive energy is too high.", "The states at the Fermi level are averaged over about 0.1 eV.", "The formation energy is relative to fcc Au, rhombohedral Bi and rhombohedral Sb.", "Our list of phases has no other structure of this formula, so none was compared."], "structure": {"cell": {"a": 4.187, "c": 25.252}, "sites": [["Au", "6c", 0, 0, 0.393], ["Bi", "6c", 0, 0, 0.2106], ["Sb", "3a", 0, 0, 0]], "relaxed_in": "r²SCAN+rVV10", "before_relaxation": {"source": "a calculated one from the Alexandria database", "space_group": "R-3m", "cell": {"a": 4.178, "c": 26.582}, "sites": [["Au", "6c", 0, 0, 0.3928], ["Bi", "6c", 0, 0, 0.2112], ["Sb", "3a", 0, 0, 0]]}}, "values": {"formation_energy_eV_per_atom": 0.018, "energy_above_hull_meV_per_atom": 40, "cohesive_energy_eV_per_atom": 3.08, "band_gap_eV": 0.0, "states_at_fermi_level_per_eV_per_atom": 0.51, "unenhanced_sommerfeld_coefficient_mJ_per_K2_per_mol_of_atoms": 1.2, "density_g_per_cm3": 12.13, "volume_Å3_per_atom": 25.56, "magnetic_order": "none", "formation_energy_with_spin_orbit_eV_per_atom": 0.015, "band_gap_with_spin_orbit_eV": 0.0, "states_at_fermi_level_with_spin_orbit_per_eV_per_atom": 0.47, "dimensions_of_bonding": 3, "is_polar": false, "nearest_neighbours_Å": {"Au–Sb": 2.85, "Au–Bi": 2.9}, "neighbours": {"Au": "3 Sb at 2.85 Å and 3 Bi at 2.90 Å", "Bi": "3 Au at 2.90 Å and 3 Bi at 3.28 Å", "Sb": "6 Au at 2.85 Å [octahedron, angles 85 to 95°]"}, "shortest_distances_of_other_pairs_Å": {"Au–Au": 3.86, "Bi–Sb": 3.93}, "lowest_mixture_of_other_formulas": [{"formula": "AuBiSb", "space_group": "P2_13", "share_of_atoms": 0.6, "formation_energy_eV_per_atom": -0.033, "structure_is_from": "Alexandria"}, {"formula": "AuBi", "space_group": "P6_3/mmc", "share_of_atoms": 0.4, "formation_energy_eV_per_atom": -0.004, "structure_is_from": "Alexandria"}], "energy_above_that_mixture_meV_per_atom": 40}, "notes_on_the_results": {"notes": ["The values with spin–orbit coupling rest on a further run, with no atom moved. All the others leave it out. The coupling's change in the states at the Fermi level is only rough, above all near a band's edge, since its tetrahedra aren't corrected for the bands' curvature.", "No lower state came from starting with parallel spins."], "on_the_method": {"known_error": "On compounds with a large volume per atom in our tests, it missed measured formation enthalpies by 0.06 eV per atom and volumes by 1.7% on average. Its competing phases and elements may have used any of our builds. Put on one zero, their energies agreed within 0.13 meV per atom in nine of ten, but about one magnetic run in fifty ended in another state."}}, "run_times": {"relaxation_and_ground_state": ["The learned potential PET-MAD, first guess at the structure, which DFT may not use (5 atoms): 14 s on 4 vCPUs (AMD EPYC).", "r²SCAN+rVV10 single point, 5 runs (5 atoms): from 7 s (100 k-points, spin-polarised) to 12 s (338 k-points, spin-polarised, light settings) on 4 vCPUs (AMD EPYC), summing to 52 s.", "r²SCAN+rVV10 relaxation, 2 runs (5 atoms): 8 s (392 k-points, 6 steps) and 12 s (722 k-points, 8 steps) on 16 vCPUs (AMD EPYC).", "r²SCAN+rVV10 single point with band energies (5 atoms, 432 k-points, bands at 208 k-points): 7 s on 16 vCPUs (AMD EPYC).", "r²SCAN+rVV10 single point with density of states (5 atoms, 196 k-points, 1,568-point k-mesh for the density of states): 16 s on 4 vCPUs (AMD EPYC).", "r²SCAN+rVV10+SOC single point with density of states (5 atoms, 196 k-points, 1,568-point k-mesh for the density of states): 17 s on 16 vCPUs (AMD EPYC).", "Together these used 17 vCPU-minutes."]}}